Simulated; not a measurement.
{"formula": "EuRu4P12", "space_group": "Im-3", "property": "plasma frequency and Fermi velocity", "method": {"name": "r²SCAN", "program": "The DFT code and BoltzTraP2 26.3.1", "known_error": "In our tests on 28 metals, its plasma frequencies missed the measured ones by 13% in the median and were mostly too high, most of all in the magnets Fe and FeSn, at 1.7 and 2.6 times the measured."}, "notes": ["BoltzTraP2 interpolated the bands from 340 irreducible k-points. The sums over the Fermi surface are at 300 K, without spin–orbit coupling. The plasma frequency is Drude's, unscreened. All electrons are taken to have one mean free path λ, which isn't calculated. Correlations that make electrons heavier are left out.", "These are the figures of the magnetic order that is given, and can change much with that order.", "The remaining notes are on the crystal's structure and ground state.", "r²SCAN puts Eu's filled 4f levels too high, which narrows the gap of a compound of divalent Eu or closes it, and its volume can be 5% too small.", "r²SCAN can choose the wrong magnetic order in a metal."], "structure": {"cell": {"a": 8.068}, "sites": [["Eu", "2a", 0, 0, 0], ["Ru", "8c", 0.25, 0.25, 0.25], ["P", "24g", 0, 0.1432, 0.3587]], "relaxed_in": "r²SCAN", "starting_structure": "a calculated one from the Materials Project"}, "values": {"plasma_frequency_eV": 1.4, "rms_fermi_velocity_1e5_m_per_s": 2.51, "resistivity_times_mean_free_path_1e-16_ohm_m2": 85.8, "spin_polarisation_of_current_percent": -44}, "ground_state": {"method": "r²SCAN", "program": "dft", "energy_above_hull_meV_per_atom": 0, "magnetic_order": "ferromagnetic"}, "notes_on_the_results": {"notes": ["The mean plasma frequency is 0.74 eV for the majority spin and 1.18 eV for the minority spin, which add in squares. In these sums the two spins have 0.14 and 0.05 states per eV and atom, with root-mean-square velocities of 1.54 and 4.24 × 10⁵ m/s. With one relaxation time, the current's spin polarisation is 44%, in favour of the minority spin."]}, "run_times": {"this_property": ["r²SCAN single point with band energies, 7 runs (17 atoms, 8×8×8 k-mesh, spin-polarised): from 14 s (bands at 57 k-points) to 47 s (bands at 320 k-points) on 16 vCPUs (AMD EPYC), summing to 3.9 min.", "BoltzTraP2, band interpolation and Boltzmann transport, 4 runs (17 atoms): from 5 s (16 bands, 23 irreducible k-points) to 7 s (16 bands, 340 irreducible k-points) on 4 vCPUs (Intel Xeon), summing to 23 s.", "Together these used 63 vCPU-minutes."]}}